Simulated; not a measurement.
{"material": "amorphous SiO₂/largely crystalline HfO₂ with an oxide layer of 75% Nb and 25% Mo", "family": "dipole layers between amorphous silica and largely crystalline hafnia", "design": {"dopant": "Mo", "codopant": "Nb", "share": 75}, "added_cations_1e14_per_cm2": {"Mo": 1.81, "Nb": 5.44}, "method": "Learned potentials made this structure. NEP89 quenched the two films, and PET-MAD relaxed them, and then, with every mass set to 25 u, melted the middle of the stack at 5000 K, held it at 3200 K for 4.5 ps, cooled it to 1400 K in 9 ps and then to 100 K, and relaxed it. r²SCAN at 500 eV (PAW, Γ point, dipole correction) then relaxed it for up to 12 steps, towards 0.12 eV/Å. Atoms tagged 0 stayed where the potentials put them, and those tagged 2 moved as one body. The undoped stacks' and crystalline oxides' values were calculated beforehand in the DFT code, with the same PAW files. A threshold shift is the vacuum step of a blank, which is the same stack with a layer of HfO₂, less this stack's.", "check_against_measurements": "This method missed its check: for six elements, differences between mean shifts were 0.32 V off, where 0.25 was allowed and predicting no change gives 0.44. That supports a large change's direction, and not its size. The other quantities are unchecked. No measured shift was compared for Mo. No measured shift was compared for Nb.", "limits": "There is no silicon channel, gate metal or fixed charge, and the layer was put at the interface by hand. The potentials have no explicit long-range electrostatics. PET-MAD's energies favour large dipoles more than r²SCAN's do, so it probably exaggerates differences between layers. The slab's free faces can set its gap. The melt's height is fixed by an assumed volume for each oxide, which the added thickness mostly repeats.", "note": "This is one small glass. Its step scatters from glass to glass by 0.6 to 1.2 V, depending on the layer, so only the mean of many is a prediction. A state's shares are as the DFT code divides it among the atoms, and another division would give other shares.", "zero_of_the_shifts": "The blank only adds HfO₂ to HfO₂, which should shift nothing, yet its vacuum step lies 0.26 ± 0.05 V from that of the stack with no layer, for an unknown cause. So the zero of these shifts is unsure by about that much, and those from the blank were mostly more negative than the measured ones. This layer's mean shift is negative from the blank and positive from the stack with no layer, so the calculation doesn't show which way it moves a threshold.", "threshold_shift_of_all_cells_V": {"mean": -0.178, "standard_error": 0.065, "cells": 124, "mean_from_the_stack_with_no_layer": 0.084}, "r2SCAN": {"vacuum_step_hafnia_less_silica_eV": -0.653, "slab_gap_eV": 1.693, "highest_filled_state_shares": {"O": 0.96, "Si": 0.0, "Hf": 0.04, "Mo": 0.0, "Nb": 0.01}, "lowest_empty_state_shares": {"O": 0.38, "Si": 0.0, "Hf": 0.01, "Mo": 0.53, "Nb": 0.09}, "threshold_shift_V": -0.518, "largest_force_left_eV_per_angstrom": 0.118, "dopants": {"Mo": {"effective_coordination_number": 4.44, "oxygen_bond_angstrom": 1.828, "share_of_its_oxygens_on_Si": 0.0, "share_of_its_oxygens_on_Hf": 0.33}, "Nb": {"effective_coordination_number": 4.74, "oxygen_bond_angstrom": 1.928, "share_of_its_oxygens_on_Si": 0.0, "share_of_its_oxygens_on_Hf": 0.62}}, "Si_O_Si_bridges": 48, "oxygens_on_one_Si": 0, "O_O_bonds": 0}, "structure_from_the_learned_potentials": {"cell_angstrom": [10.5, 10.5, 30.0], "elements": "O O O O O Si Si O O O O O O O Si O O Si O O O Si Si Si Si O O Si O O O Si O Si O O O O O O O Si O O O Si O Si O O Si Si O O Si O Si O O Si Si O O O Si O Si O O Si O Si Hf Hf Hf Hf Hf O O O O Hf O O Hf O Hf Hf Hf O O O O Hf O Hf O O O O O O O O O O O O O O O Hf Hf O Hf O Hf O O O Hf O Hf O O O O Hf O Hf O Hf Hf Hf O O O O O O O O O Hf O O O Mo O O Nb O O Nb O O O O O O O Nb Nb O O O Nb O Mo O O O Nb", "tags": "11101111001111100001111010001011000001101101100001000001001011000110000121212121212221212211122211122221221121121221221211112211111121221221221111111111111111111111111111111", "positions_angstrom": [[2.9, 8.591, 12.565], [2.337, 7.493, 10.259], [2.163, 4.603, 10.01], [6.349, 4.383, 5.73], [7.069, 8.935, 9.336], [3.125, 7.253, 11.648], [1.865, 4.511, 11.603], [4.712, 7.155, 11.375], [3.03, 7.819, 6.082], [0.044, 4.913, 8.46], [10.349, 0.291, 9.917], [8.033, 3.484, 12.086], [8.597, 9.883, 11.613], [6.132, 5.064, 11.484], [2.418, 10.05, 11.985], [4.617, 9.996, 6.25], [5.6, 1.878, 5.736], [1.66, 4.864, 8.516], [2.139, 3.711, 7.484], [2.421, 5.914, 12.278], [7.397, 7.471, 11.435], [6.532, 3.508, 11.446], [2.456, 8.823, 9.35], [7.954, 4.515, 5.994], [6.135, 6.554, 10.897], [3.749, 8.804, 8.431], [10.024, 2.492, 7.416], [2.183, 3.877, 5.863], [6.513, 2.914, 9.927], [4.959, 3.397, 7.809], [0.823, 10.169, 12.307], [9.519, 3.202, 11.461], [3.728, 3.622, 5.433], [8.817, 10.15, 6.13], [9.662, 0.844, 5.398], [1.021, 2.878, 5.268], [1.15, 9.013, 8.429], [5.388, 2.66, 12.268], [6.295, 6.485, 9.275], [2.187, 6.271, 7.921], [0.261, 4.212, 11.841], [3.905, 2.186, 11.715], [5.723, 0.973, 8.209], [9.512, 8.34, 9.808], [2.606, 10.054, 10.374], [6.803, 7.678, 8.281], [1.872, 5.429, 5.455], [10.202, 9.527, 8.912], [5.679, 7.827, 7.112], [3.376, 0.802, 12.415], [5.149, 3.364, 6.182], [10.038, 2.383, 5.788], [9.385, 9.998, 7.631], [8.171, 4.303, 7.609], [5.798, 0.552, 6.626], [4.084, 2.089, 10.079], [9.48, 3.697, 8.358], [8.848, 3.365, 5.248], [9.862, 1.74, 12.036], [4.233, 8.568, 6.917], [8.116, 8.675, 10.601], [9.291, 3.17, 9.86], [7.244, 10.468, 6.247], [8.555, 5.945, 5.477], [9.135, 7.288, 6.197], [2.78, 3.287, 12.121], [5.298, 2.333, 9.005], [8.223, 7.359, 7.556], [0.26, 7.228, 6.374], [1.817, 6.752, 6.41], [8.934, 8.699, 5.395], [10.021, 0.234, 11.51], [0.949, 1.306, 24.316], [5.117, 4.754, 20.641], [3.544, 3.056, 23.231], [10.357, 8.328, 20.488], [8.792, 6.556, 23.208], [3.692, 3.09, 21.123], [2.427, 4.804, 22.936], [3.326, 8.422, 19.556], [7.672, 4.807, 22.923], [2.588, 3.049, 19.322], [4.914, 3.06, 24.705], [7.356, 10.05, 24.741], [6.208, 1.304, 24.327], [9.085, 10.096, 20.994], [3.544, 6.558, 23.228], [7.593, 2.928, 19.552], [8.79, 10.056, 23.207], [2.101, 3.053, 24.752], [9.241, 1.787, 15.432], [0.913, 1.932, 18.738], [6.312, 3.119, 21.041], [6.209, 4.806, 24.325], [10.159, 3.055, 24.683], [0.953, 4.803, 24.318], [1.102, 3.133, 20.871], [5.085, 5.784, 16.689], [3.826, 9.145, 17.211], [4.954, 1.312, 22.746], [4.954, 8.306, 22.744], [7.358, 6.556, 24.739], [2.099, 6.556, 24.745], [4.351, 10.064, 21.176], [7.673, 8.305, 22.92], [10.201, 1.309, 22.726], [6.474, 4.677, 18.858], [8.979, 4.888, 18.973], [10.202, 8.31, 22.728], [5.473, 7.343, 18.629], [3.03, 3.551, 17.138], [6.21, 8.303, 24.323], [7.505, 6.82, 19.428], [7.357, 3.057, 24.741], [0.953, 8.307, 24.316], [3.722, 6.46, 21.102], [3.542, 10.059, 23.227], [4.913, 10.059, 24.7], [6.269, 6.37, 20.941], [2.098, 10.056, 24.749], [2.264, 9.844, 18.602], [8.984, 6.554, 21.001], [4.903, 1.406, 20.572], [9.022, 3.1, 20.993], [10.16, 6.557, 24.682], [4.913, 6.557, 24.704], [1.002, 6.521, 20.797], [4.975, 8.164, 20.661], [9.147, 1.324, 19.079], [2.396, 6.626, 19.348], [8.905, 9.313, 14.804], [10.396, 4.812, 20.571], [8.79, 3.057, 23.208], [0.018, 1.341, 20.625], [2.426, 1.308, 22.933], [10.201, 4.804, 22.73], [3.749, 4.993, 19.098], [2.428, 8.31, 22.935], [4.952, 4.81, 22.745], [1.06, 10.136, 20.35], [10.157, 10.062, 24.682], [7.672, 1.305, 22.93], [2.352, 6.452, 17.181], [7.922, 10.024, 19.07], [8.212, 3.006, 17.387], [6.651, 1.057, 19.558], [4.795, 2.799, 18.918], [7.537, 9.825, 15.622], [6.375, 8.549, 15.18], [1.047, 8.144, 18.813], [8.681, 5.092, 17.032], [6.695, 9.276, 17.411], [6.886, 0.96, 14.904], [2.378, 7.117, 15.332], [1.22, 4.746, 18.835], [0.923, 0.034, 17.064], [6.811, 8.757, 20.158], [7.679, 6.553, 17.242], [3.206, 1.02, 19.341], [8.012, 4.267, 15.157], [5.912, 2.988, 16.319], [5.196, 7.982, 16.837], [10.228, 1.364, 17.272], [0.366, 3.123, 16.563], [8.978, 8.25, 19.01], [4.138, 7.583, 15.13], [1.459, 4.62, 16.683], [8.595, 0.122, 17.123], [7.64, 2.579, 15.622], [1.856, 5.205, 14.971], [1.27, 8.39, 15.05], [10.262, 5.777, 16.552], [4.918, 4.16, 17.489]]}, "structure_after_r2SCAN": {"cell_angstrom": [10.5, 10.5, 30.0], "elements": "O O O O O Si Si O O O O O O O Si O O Si O O O Si Si Si Si O O Si O O O Si O Si O O O O O O O Si O O O Si O Si O O Si Si O O Si O Si O O Si Si O O O Si O Si O O Si O Si Hf Hf Hf Hf Hf O O O O Hf O O Hf O Hf Hf Hf O O O O Hf O Hf O O O O O O O O O O O O O O O Hf Hf O Hf O Hf O O O Hf O Hf O O O O Hf O Hf O Hf Hf Hf O O O O O O O O O Hf O O O Mo O O Nb O O Nb O O O O O O O Nb Nb O O O Nb O Mo O O O Nb", "tags": "11101111001111100001111010001011000001101101100001000001001011000110000121212121212221212211122211122221221121121221221211112211111121221221221111111111111111111111111111111", "positions_angstrom": [[2.907, 8.652, 12.574], [2.338, 7.51, 10.303], [2.194, 4.644, 10.006], [6.349, 4.383, 5.73], [7.071, 8.941, 9.322], [3.103, 7.286, 11.717], [1.852, 4.504, 11.582], [4.678, 7.139, 11.417], [3.03, 7.819, 6.082], [0.044, 4.913, 8.46], [10.347, 0.291, 9.913], [8.041, 3.536, 12.022], [8.58, 9.893, 11.594], [6.087, 5.059, 11.461], [2.407, 10.083, 11.974], [4.617, 9.996, 6.25], [5.6, 1.878, 5.736], [1.66, 4.864, 8.516], [2.139, 3.711, 7.484], [2.325, 5.927, 12.33], [7.363, 7.478, 11.421], [6.534, 3.521, 11.429], [2.455, 8.821, 9.359], [7.954, 4.515, 5.994], [6.098, 6.559, 10.904], [3.749, 8.804, 8.431], [10.024, 2.492, 7.416], [2.183, 3.877, 5.863], [6.513, 2.916, 9.916], [4.959, 3.397, 7.809], [0.813, 10.191, 12.299], [9.51, 3.194, 11.428], [3.728, 3.622, 5.433], [8.817, 10.15, 6.13], [9.662, 0.844, 5.398], [1.021, 2.878, 5.268], [1.15, 9.013, 8.429], [5.42, 2.629, 12.265], [6.257, 6.505, 9.279], [2.187, 6.271, 7.921], [0.259, 4.2, 11.761], [3.922, 2.198, 11.705], [5.723, 0.973, 8.209], [9.508, 8.34, 9.809], [2.595, 10.07, 10.363], [6.803, 7.678, 8.281], [1.872, 5.429, 5.455], [10.202, 9.527, 8.912], [5.679, 7.827, 7.112], [3.36, 0.837, 12.404], [5.149, 3.364, 6.182], [10.038, 2.383, 5.788], [9.385, 9.998, 7.631], [8.171, 4.303, 7.609], [5.798, 0.552, 6.626], [4.087, 2.097, 10.073], [9.48, 3.697, 8.358], [8.848, 3.365, 5.248], [9.834, 1.742, 12.029], [4.233, 8.568, 6.917], [8.107, 8.674, 10.596], [9.292, 3.125, 9.832], [7.244, 10.468, 6.247], [8.555, 5.945, 5.477], [9.135, 7.288, 6.197], [2.828, 3.333, 12.095], [5.3, 2.335, 9.0], [8.223, 7.359, 7.556], [0.26, 7.228, 6.374], [1.817, 6.752, 6.41], [8.934, 8.699, 5.395], [10.003, 0.238, 11.502], [0.312, 0.428, 23.808], [4.466, 3.892, 20.14], [2.906, 2.178, 22.723], [9.725, 7.448, 19.982], [8.155, 5.678, 22.7], [3.052, 2.22, 20.605], [1.79, 3.926, 22.428], [2.668, 7.546, 19.07], [7.035, 3.929, 22.415], [1.942, 2.159, 18.806], [4.277, 2.182, 24.196], [6.719, 9.172, 24.233], [5.571, 0.426, 23.819], [8.445, 9.227, 20.48], [2.907, 5.68, 22.72], [6.951, 2.057, 19.062], [8.153, 9.178, 22.699], [1.464, 2.175, 24.244], [8.538, 0.927, 14.919], [0.275, 1.026, 18.235], [5.664, 2.253, 20.527], [5.572, 3.928, 23.816], [9.522, 2.177, 24.175], [0.316, 3.925, 23.81], [0.458, 2.255, 20.357], [4.423, 4.919, 16.179], [3.207, 8.276, 16.734], [4.316, 0.434, 22.238], [4.317, 7.428, 22.236], [6.72, 5.678, 24.231], [1.462, 5.678, 24.237], [3.727, 9.191, 20.661], [7.036, 7.427, 22.412], [9.564, 0.431, 22.218], [5.81, 3.781, 18.317], [8.31, 3.977, 18.468], [9.564, 7.432, 22.22], [4.807, 6.452, 18.148], [2.358, 2.688, 16.637], [5.573, 7.425, 23.815], [6.87, 5.962, 18.946], [6.72, 2.179, 24.233], [0.316, 7.429, 23.808], [3.084, 5.583, 20.582], [2.905, 9.181, 22.719], [4.276, 9.181, 24.191], [5.638, 5.491, 20.444], [1.461, 9.178, 24.24], [1.634, 8.96, 18.107], [8.352, 5.673, 20.488], [4.262, 0.535, 20.062], [8.384, 2.214, 20.491], [9.523, 5.679, 24.174], [4.276, 5.679, 24.196], [0.367, 5.637, 20.266], [4.333, 7.295, 20.161], [8.507, 0.459, 18.562], [1.754, 5.75, 18.816], [8.272, 8.459, 14.28], [9.751, 3.93, 20.059], [8.153, 2.178, 22.7], [-0.631, 0.464, 20.124], [1.788, 0.43, 22.425], [9.564, 3.926, 22.222], [3.089, 4.106, 18.59], [1.791, 7.431, 22.427], [4.314, 3.932, 22.237], [0.415, 9.251, 19.848], [9.52, 9.184, 24.173], [7.035, 0.427, 22.422], [1.689, 5.568, 16.618], [7.281, 9.156, 18.582], [7.498, 2.099, 16.893], [6.011, 0.185, 19.061], [4.144, 1.909, 18.389], [6.928, 8.941, 15.148], [5.823, 7.609, 14.722], [0.406, 7.272, 18.289], [7.962, 4.21, 16.527], [6.046, 8.43, 16.934], [6.192, 0.053, 14.459], [1.831, 6.179, 14.736], [0.557, 3.866, 18.305], [0.329, -0.84, 16.513], [6.174, 7.876, 19.656], [7.021, 5.702, 16.764], [2.558, 0.142, 18.85], [7.304, 3.407, 14.702], [5.203, 2.108, 15.784], [4.576, 7.118, 16.362], [9.618, 0.461, 16.762], [-0.262, 2.195, 16.042], [8.343, 7.383, 18.514], [3.574, 6.764, 14.628], [0.785, 3.743, 16.164], [8.026, -0.824, 16.626], [6.943, 1.693, 15.148], [1.232, 4.283, 14.44], [0.708, 7.403, 14.335], [9.572, 4.845, 16.07], [4.251, 3.289, 16.982]]}, "run_times": ["melt and quench of 2 cells with the learned potential PET-MAD, 64 runs (173 atoms): 2,499 to 8,274 s each on 4 vCPUs (AMD EPYC, Intel Xeon).", "r²SCAN relaxation, 127 runs (173 atoms): 129 to 1,338 s each on 16 vCPUs (AMD EPYC, Intel Xeon).", "HSE06 single point, 4 runs (173 atoms): 445 to 1,099 s each on 16 vCPUs (AMD EPYC, Intel Xeon)."]}